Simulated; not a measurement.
{"formula": "Ba2Bi2O5", "space_group": "P4/mmm", "property": "Seebeck coefficient against doping and temperature", "of": {"carriers": "holes"}, "method": {"name": "Boltzmann equation at a constant relaxation time, on HSE06's bands with spin–orbit coupling, as our own script fitted them to its levels and r²SCAN's", "program": "The DFT code and BoltzTraP2 26.3.1", "known_error": "In our tests on five undoped semimetals at 300 K, it had the wrong sign in two, and missed the measured coefficients by 8 to 79 μV/K, while it gave another, Fe₂VAl, a false gap of about 1 eV. In later tests with the DFT code on ScAs and WSi₂, whose bands overlap by over 1 eV, it had the right signs, and missed their small coefficients by up to 7 μV/K. Our only test on a doped crystal whose bands overlap by over 0.1 eV in r²SCAN was Cu₃SbSe₄, which is really a semiconductor, and there it missed measured coefficients by up to 370 μV/K."}, "notes": ["BoltzTraP2 interpolated the bands from 536 k-points that symmetry leaves distinct, and misses further points near the edges by about 1 meV.", "Each mass is that of one parabolic band with as many holes and the same conductivity or Seebeck coefficient. Those are of the holes alone, and count the undoped crystal's own among them.", "The values without an axis are for grains of all orientations side by side.", "While one sign of carrier conducts, the coefficient depends on how the relaxation time changes with energy, and not on its length. The second set of values has scattering in proportion to the density of states, which in doped crystals missed measurements by more, nearly always falling short, and sometimes had the wrong sign. Among undoped semimetals it had the measured sign in CoSi, NbP, NbAs, TaAs and ScAs, but on r²SCAN's bands not in Fe₂VAl.", "Doping only moves the Fermi level in the static crystal's bands, which is crude at 10²¹ per cm³. Phonon drag and polarons are left out, and whether the crystal can be so doped or so heated isn't calculated."], "caution": "Some of these results are doubtful; see the notes after them.", "values": {"net_doping_per_cm3": [1e+18, 1e+19, 1e+20, 1e+21], "seebeck_coefficient_microvolt_per_K": {"300 K": [-23, -20, 18, null], "600 K": [-33, -29, 14, null], "900 K": [-38, -35, 3, null]}, "seebeck_coefficient_with_scattering_by_density_of_states_microvolt_per_K": {"300 K": [-15, -12, 35, null], "600 K": [-2, 2, 38, null], "900 K": [9, 12, 37, null]}, "seebeck_coefficient_by_axis_microvolt_per_K": {"a": {"300 K": [7, 10, 37, null], "600 K": [14, 18, 48, null], "900 K": [19, 22, 49, null]}, "c": {"300 K": [-112, -117, -185, null], "600 K": [-167, -171, -221, null], "900 K": [-197, -200, -237, null]}}, "conductivity_over_relaxation_time_1e18_per_ohm_m_s": {"300 K": [12, 12, 12, null], "600 K": [15, 15, 15, null], "900 K": [19, 19, 18, null]}, "conductivity_over_relaxation_time_by_axis_1e18_per_ohm_m_s": {"a": {"300 K": [13, 13, 16, null], "600 K": [17, 17, 19, null], "900 K": [21, 21, 23, null]}, "c": {"300 K": [8.9, 8.2, 2.9, null], "600 K": [12, 11, 5.5, null], "900 K": [15, 14, 8.8, null]}}, "undoped_seebeck_coefficient_microvolt_per_K": {"300 K": -23, "600 K": -33, "900 K": -39}, "undoped_seebeck_coefficient_with_scattering_by_density_of_states_microvolt_per_K": {"300 K": -15, "600 K": -2, "900 K": 9}, "undoped_seebeck_coefficient_by_axis_microvolt_per_K": {"a": {"300 K": 6, "600 K": 14, "900 K": 18}, "c": {"300 K": -111, "600 K": -167, "900 K": -196}}, "undoped_conductivity_over_relaxation_time_1e18_per_ohm_m_s": {"300 K": 12, "600 K": 15, "900 K": 19}, "undoped_conductivity_over_relaxation_time_by_axis_1e18_per_ohm_m_s": {"a": {"300 K": 13, "600 K": 17, "900 K": 21}, "c": {"300 K": 9.0, "600 K": 12, "900 K": 15}}, "undoped_carriers_of_each_sign_per_cm3": {"300 K": 5.8e+19, "600 K": 7.9e+19, "900 K": 1.1e+20}, "fermi_level_below_the_valence_band_top_eV": {"300 K": [0.13, 0.13, 0.18, null], "600 K": [0.13, 0.14, 0.19, null], "900 K": [0.14, 0.14, 0.19, null]}, "conductivity_mass_in_electron_masses": {"300 K": [0.3, 0.3, 0.34, null], "600 K": [0.33, 0.34, 0.36, null], "900 K": [0.36, 0.36, 0.38, null]}, "seebeck_mass_in_electron_masses": {"300 K": [0.44, 0.45, 0.5, null], "600 K": [0.47, 0.47, 0.48, null], "900 K": [0.46, 0.46, 0.46, null]}, "highest_power_factor_over_relaxation_time_1e10_W_per_m_K2_s": {"300 K": 2.2, "600 K": 5.2, "900 K": 7.9}, "doping_at_that_power_factor_per_cm3": {"300 K": 2e+20, "600 K": 3e+20, "900 K": 4e+20}, "seebeck_coefficient_at_that_power_factor_microvolt_per_K": {"300 K": 36, "600 K": 47, "900 K": 51}, "overlap_of_these_bands_eV": 0.2}, "structure": {"cell": {"a": 4.553, "c": 7.835}, "sites": [["Ba", "1a", 0, 0, 0], ["Ba", "1b", 0, 0, 0.5], ["Bi", "2h", 0.5, 0.5, 0.2677], ["O", "1c", 0.5, 0.5, 0], ["O", "4i", 0, 0.5, 0.263]], "relaxed_in": "r²SCAN", "starting_structure": "a calculated one from the Open Quantum Materials Database"}, "ground_state": {"method": "r²SCAN", "program": "dft", "energy_above_hull_meV_per_atom": 94, "magnetic_order": "none"}, "notes_on_the_results": {"notes": ["The bands are r²SCAN's, corrected by a fit to HSE06's own levels at 49 k-points. Near the edges the fit misses a point that is left out of it by about 1 meV, on average.", "The bands have an overlap of 0.20 eV, against an overlap of 0.47 eV in r²SCAN with spin–orbit coupling. A narrow gap or an overlap can change much with the method, and these results with it.", "Within 0.3 eV of their top, the valence bands have maxima at M (one valley). Valleys with a barrier of under 15 meV between them count as one.", "If the real crystal has a gap, even HSE06 may leave it too narrow or closed, since the structure was relaxed without one, which can move the bonds that set it.", "The undoped crystal's own electrons and holes change the coefficient by 10 μV/K or more up to 10²⁰ per cm³ at 300 K, up to 10²⁰ at 600 K and up to 10²⁰ at 900 K, and the second set's often at heavier doping and lower temperature too. Those values, of which some even have their sign reversed, hang on the overlap, and on giving electrons and holes the same relaxation time.", "The undoped values hang on the overlap, and the coefficient above all on the assumption that electrons and holes have the same relaxation time. At 900 K the two sets disagree even in its sign, so the bands alone don't settle it.", "A null Seebeck coefficient at one doping is where the Fermi level would lie over 0.5 eV beyond the overlap, which wasn't calculated.", "The highest power factor is sought among the dopings of 10¹⁷ to 10²¹ per cm³ that give the coefficient the carriers' own sign, and leave the Fermi level within 0.5 eV of the overlap. At 300, 600 and 900 K its coefficient is under 100 μV/K in size, so the carriers' own conduction of heat would leave a poor thermoelectric.", "The remaining notes are on the crystal's structure and ground state.", "The crystal lies 94 meV per atom above another structure of this formula, one from our own calculations in space group P2_1/m.", "Another structure of this formula, one from the Materials Project in space group P2_1/c, lies 92 meV per atom below the crystal.", "The ground state's bands, in r²SCAN, touch or overlap only slightly, and that functional can close a real gap."]}, "run_times": {"this_property": ["r²SCAN+SOC single point with band energies, 9 runs (9 atoms, 384 k-points): from 13 s (bands at 117 k-points) to 44 s (bands at 124 k-points) on 16 vCPUs, summing to 3.6 min.", "Gaussian-process model of a hybrid's correction to the bands, 3 runs: 1 s each on 4 vCPUs (Intel Xeon), summing to 3 s.", "HSE06+SOC single point with band energies, 2 runs (9 atoms, 32 k-points, light settings): 81 s (bands at 22 k-points) and 85 s (bands at 17 k-points) on 16 vCPUs (Intel Xeon).", "BoltzTraP2, band interpolation and Boltzmann transport (9 atoms, 2 bands, 536 irreducible k-points): 10 s on 4 vCPUs (Intel Xeon).", "BoltzTraP2, band interpolation and search for valleys (9 atoms, 2 bands, 536 irreducible k-points): 10 s on 4 vCPUs (Intel Xeon).", "Together these used 1.7 vCPU-hours."]}}